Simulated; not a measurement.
{"formula": "Ca2CuZn2P3", "space_group": "P6_3/mmc", "property": "orbital make-up of the electronic states", "method": {"name": "r²SCAN, with Löwdin's projections of the states", "program": "our DFT code", "known_error": "In our tests on 61 crystals, our DFT code and VASP agreed within 0.05 eV on a centre and 1 point on a share nine times in ten, but another choice of orbitals often changes a share by 10 to 60% of itself, and typically moves a centre by 0.1 eV, or by 0.3 for an early metal's d and 0.7 for a metal's p."}, "notes": ["Our DFT code projects the states on free atoms' orbitals, made orthogonal by Löwdin's method, and our own script averages over energy, so counts and shares are approximate.", "A shell's centre is the mean energy of the middle 80% of its filled states, over all its element's atoms, and its marks are the means around their 10% and 90% points. Its count includes its share of the bonds, so a formally empty shell has one too.", "In our tests against measurement (in arXiv:1505.05245 and arXiv:2007.11150), r²SCAN put the d states of Zn and Cd 1.6 to 3.2 eV too high.", "Energies are from the valence-band top, and states are counted down to −12 eV, or −17 for Zn 3d and P 3p. A shell may have gaps between its marks, so its centre is a mean and needn't be a level. Weight in a distant band can pull a mark far out, and the centre too.", "The shares of the highest filled and the lowest empty state are means over any states that are degenerate with them. Those within 0.3 eV can differ, since a flatter band nearby can outweigh that state.", "The rest of the states lies in shells that aren't named, such as most elements' outer s, or in no orbital, as between the atoms. Most metals' empty p shells aren't projected on, so their neighbours' counts and shares take in part of that weight.", "The empty d shell of Ca is projected on for the shares, and not for the counts.", "The d shell of Ca is wide enough to take in part of the neighbours' states, so its weight in the filled states can be too high."], "caution": "The crystal's structure or ground state is in some doubt; see the notes after the results.", "values": {"filled_shells": {"Cu 3d": {"electrons_per_atom": 9.8, "centre_eV": -3.57, "lower_mark_eV": -4.6, "upper_mark_eV": -2.2}, "Zn 3d": {"electrons_per_atom": 10.0, "centre_eV": -8.09, "lower_mark_eV": -8.4, "upper_mark_eV": -7.6}, "P 3p": {"electrons_per_atom": 4.8, "centre_eV": -3.54, "lower_mark_eV": -6.2, "upper_mark_eV": -1.6}}, "shares_within_0.3_eV_of_the_valence_band_top_percent": {"P 3p": 57, "Cu 3d": 24, "Ca 3d": 12, "the rest": 6}, "shares_within_0.3_eV_of_the_conduction_band_bottom_percent": {"Ca 3d": 57, "P 3p": 6, "Cu 3d": 1, "Zn 3d": 1, "the rest": 35}, "shares_of_the_highest_filled_state_percent": {"P 3p": 63, "Cu 3d": 22, "Ca 3d": 9, "Zn 3d": 1, "the rest": 5}, "shares_of_the_lowest_empty_state_percent": {"Ca 3d": 62, "P 3p": 1, "the rest": 36}}, "structure": {"cell": {"a": 4.014, "c": 21.466}, "sites": [["Ca", "4e", 0, 0, 0.1586], ["Cu", "2c", "1/3", "2/3", 0.25], ["Zn", "4f", "1/3", "2/3", 0.5425], ["P", "2d", "1/3", "2/3", 0.75], ["P", "4f", "1/3", "2/3", 0.075]], "relaxed_in": "r²SCAN", "starting_structure": "a measured one from the Crystallography Open Database"}, "ground_state": {"method": "r²SCAN", "program": "our DFT code", "energy_above_hull_meV_per_atom": 0, "magnetic_order": "none"}, "notes_on_the_results": {"notes": ["The remaining notes are on the crystal's structure and ground state.", "In r²SCAN, a gap as narrow as this crystal's is often half the real one, or less."]}, "run_times": {"this_property": ["Our DFT code, r²SCAN single point with density of states, 2 runs (16 atoms, 243 k-points, 768-point k-mesh for the density of states): 11 s each on 16 vCPUs (AMD EPYC).", "Of these, the runs added for the analysis of the shells used 2.9 vCPU-minutes.", "Of these, the runs added for the analysis of the band edges used 2.9 vCPU-minutes."]}}